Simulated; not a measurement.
{"material": "amorphous SiO₂/largely crystalline HfO₂ with an oxide layer of 50% Dy and 50% Pr", "family": "dipole layers between amorphous silica and largely crystalline hafnia", "design": {"dopant": "Pr", "codopant": "Dy", "share": 50}, "added_cations_1e14_per_cm2": {"Dy": 3.63, "Pr": 3.63}, "method": "Learned potentials made this structure. NEP89 quenched the two films, and PET-MAD relaxed them, and then, with every mass set to 25 u, melted the middle of the stack at 5000 K, held it at 3200 K for 4.5 ps, cooled it to 1400 K in 9 ps and then to 100 K, and relaxed it. r²SCAN in our DFT code at 500 eV (PAW, Γ point, dipole correction) then relaxed it for up to 12 steps, towards 0.12 eV/Å. Atoms tagged 0 stayed where the potentials put them, and those tagged 2 moved as one body. The undoped stacks' and crystalline oxides' values were calculated beforehand in our DFT code, with the same PAW files. A threshold shift is the vacuum step of a blank, which is the same stack with a layer of HfO₂, less this stack's. The learned potential is poor for open 4f shells, so it melted Y in place of Dy, and only the DFT relaxation tells the two apart. There Dy is trivalent, with its 4f electrons held in the core, so their levels are left out of the gap. The learned potential is poor for open 4f shells, so it melted La in place of Pr, and only the DFT relaxation tells the two apart. There Pr is trivalent, with its 4f electrons held in the core, so their levels are left out of the gap.", "check_against_measurements": "This method missed its check: for six elements, differences between mean shifts were 0.32 V off, where 0.25 was allowed and predicting no change gives 0.44. That supports a large change's direction, and not its size. The other quantities are unchecked. Measured with Dy alone, in other stacks: about −0.25 V from a 1 nm cap, of which an unknown share reached the interface (Van Elshocht et al., Journal of Vacuum Science and Technology B 27, 209, 2009). No measured shift was compared for Pr.", "limits": "There is no silicon channel, gate metal or fixed charge, and the layer was put at the interface by hand. The potentials have no explicit long-range electrostatics. PET-MAD's energies favour large dipoles more than r²SCAN's do, so it probably exaggerates differences between layers. The slab's free faces can set its gap. The melt's height is fixed by an assumed volume for each oxide, which the added thickness mostly repeats.", "note": "This is one small glass. Its step scatters from glass to glass by 0.6 to 1.2 V, depending on the layer, so only the mean of many is a prediction. A state's shares are as our DFT code divides it among the atoms, and another division would give other shares.", "caution": "Some of these results are doubtful; see the notes after them.", "zero_of_the_shifts": "The blank only adds HfO₂ to HfO₂, which should shift nothing, yet its vacuum step lies 0.26 ± 0.05 V from that of the stack with no layer, for an unknown cause. So the zero of these shifts is unsure by about that much, and those from the blank were mostly more negative than the measured ones.", "threshold_shift_of_all_cells_V": {"mean": -0.549, "standard_error": 0.068, "cells": 128, "mean_from_the_stack_with_no_layer": -0.284}, "r2SCAN": {"vacuum_step_hafnia_less_silica_eV": -1.073, "slab_gap_eV": 4.217, "highest_filled_state_shares": {"O": 0.96, "Si": 0.0, "Hf": 0.04, "Pr": 0.0, "Dy": 0.0}, "lowest_empty_state_shares": {"O": 0.55, "Si": 0.03, "Hf": 0.23, "Pr": 0.07, "Dy": 0.12}, "threshold_shift_V": -0.278, "largest_force_left_eV_per_angstrom": 0.104, "dopants": {"Dy": {"effective_coordination_number": 4.99, "oxygen_bond_angstrom": 2.256, "share_of_its_oxygens_on_Si": 0.38, "share_of_its_oxygens_on_Hf": 0.57}, "Pr": {"effective_coordination_number": 5.38, "oxygen_bond_angstrom": 2.404, "share_of_its_oxygens_on_Si": 0.21, "share_of_its_oxygens_on_Hf": 0.74}}, "Si_O_Si_bridges": 44, "oxygens_on_one_Si": 8, "O_O_bonds": 0}, "structure_from_the_learned_potentials": {"cell_angstrom": [10.5, 10.5, 29.0], "elements": "O O O O Si O O Si O Si O Si O O O O O Si Si O O Si Si Si O Si O O O Si O O O Si Si O O O Si O Si O O Si O Si O O Si O O O O O Si O O O O O O Si O Si Si O O O Si O O Si O O Hf O O O O O Hf O Hf Hf O O O Hf Hf O Hf Hf O O Hf Hf O O O O O O O O O Hf O O Hf Hf O O O O O O O Hf O O O Hf Hf Hf O Hf Hf O O O Hf O O O Hf O O O Hf O Hf O Hf O Pr O Pr O O O Pr Dy O Dy O O O O Dy Dy O Pr O O", "tags": "11101010110011101010101001111111010100000111000000000001100111001111000111221212221211212222211111112212122121221211212111211122221221122111212211111111111111111111", "positions_angstrom": [[4.236, 5.189, 11.672], [7.692, 8.119, 9.792], [9.877, 1.817, 11.984], [5.884, 2.443, 5.459], [0.937, 1.868, 11.512], [0.564, 1.267, 5.374], [8.379, 2.362, 17.615], [8.22, 1.629, 8.259], [8.963, 6.03, 9.241], [4.547, 5.014, 10.108], [4.979, 0.571, 7.224], [3.121, 4.092, 7.641], [7.773, 8.773, 12.449], [0.768, 9.214, 9.854], [1.85, 8.195, 11.997], [8.508, 2.124, 5.219], [7.59, 6.283, 11.561], [9.2, 8.319, 5.836], [1.695, 8.154, 8.994], [8.0, 7.351, 5.23], [5.583, 0.881, 9.846], [5.835, 0.018, 8.477], [7.045, 7.861, 11.301], [1.862, 1.843, 8.736], [3.276, 1.653, 5.59], [4.596, 7.746, 8.969], [8.378, 1.998, 9.804], [3.302, 4.872, 9.056], [9.082, 4.171, 11.124], [1.307, 6.688, 11.474], [7.38, 2.53, 12.253], [1.434, 6.72, 9.842], [7.012, 6.582, 7.507], [8.958, 5.725, 10.819], [3.934, 6.487, 6.128], [3.223, 8.457, 9.482], [9.583, 1.3, 7.456], [5.411, 6.386, 5.434], [4.66, 1.943, 6.408], [0.157, 7.94, 5.187], [6.974, 6.236, 5.906], [10.162, 9.49, 12.352], [3.241, 1.888, 9.588], [8.645, 2.592, 11.281], [1.915, 0.639, 7.644], [9.534, 1.0, 5.852], [1.792, 3.168, 7.773], [2.84, 7.321, 5.269], [8.152, 7.243, 8.467], [7.395, 0.229, 8.071], [2.162, 9.77, 5.383], [4.149, 7.168, 7.57], [7.429, 4.682, 5.587], [3.195, 5.057, 6.354], [1.643, 8.293, 5.766], [1.689, 3.013, 12.293], [5.258, 6.426, 9.664], [9.048, 9.944, 5.585], [7.467, 2.858, 7.501], [5.51, 8.06, 11.618], [5.355, 3.59, 9.984], [8.989, 9.243, 13.425], [4.41, 3.12, 7.498], [1.981, 0.748, 5.999], [4.65, 2.135, 10.356], [0.737, 1.932, 9.873], [5.601, 8.962, 8.702], [10.155, 6.506, 11.667], [7.337, 3.072, 5.893], [9.196, 7.953, 7.439], [1.437, 8.235, 7.363], [0.982, 9.508, 11.455], [9.101, 4.394, 18.811], [10.416, 0.594, 19.072], [2.204, 0.582, 23.385], [0.451, 6.98, 23.81], [4.809, 5.762, 14.266], [2.207, 9.828, 21.801], [3.568, 7.688, 15.492], [5.704, 9.836, 21.798], [9.203, 0.583, 23.383], [5.704, 7.308, 21.998], [9.158, 6.14, 19.85], [5.704, 0.585, 23.382], [3.278, 4.063, 15.987], [4.029, 7.939, 20.145], [5.704, 2.058, 21.992], [5.833, 1.071, 19.767], [7.455, 8.422, 22.281], [7.454, 4.54, 23.755], [5.704, 5.835, 23.386], [0.455, 3.168, 22.283], [3.955, 4.539, 23.758], [0.528, 2.836, 20.213], [7.026, 4.027, 18.372], [4.751, 2.642, 16.282], [5.172, 2.886, 14.336], [2.854, 6.121, 17.854], [9.191, 7.483, 18.325], [6.427, 1.054, 15.808], [0.454, 4.538, 23.755], [9.204, 7.304, 21.989], [2.488, 10.17, 18.8], [7.457, 6.982, 23.808], [6.955, 5.824, 19.307], [7.455, 3.172, 22.281], [2.204, 7.301, 21.995], [8.669, 9.683, 17.238], [3.953, 8.42, 22.285], [9.195, 2.198, 19.525], [7.454, 9.79, 23.756], [0.452, 9.787, 23.752], [5.633, 2.347, 18.201], [2.204, 2.051, 21.994], [0.016, 1.07, 16.074], [7.626, 8.258, 20.2], [3.952, 6.981, 23.813], [8.516, 0.863, 16.228], [9.205, 2.054, 21.994], [5.05, 9.438, 14.085], [3.95, 1.782, 20.262], [9.962, 8.012, 16.574], [3.953, 3.171, 22.283], [4.236, 5.99, 16.346], [9.506, 8.069, 14.476], [2.062, 1.265, 19.932], [2.204, 5.831, 23.387], [5.703, 4.586, 21.8], [3.953, 1.731, 23.809], [3.955, 9.789, 23.758], [1.642, 0.516, 17.071], [7.453, 1.732, 23.807], [9.202, 9.831, 21.798], [0.6, 6.002, 19.558], [5.82, 7.737, 19.341], [9.205, 4.581, 21.797], [0.454, 1.729, 23.813], [1.07, 8.938, 17.073], [9.141, 9.485, 19.41], [1.968, 2.208, 18.147], [9.204, 5.834, 23.381], [5.664, 9.805, 18.808], [0.455, 8.417, 22.28], [2.206, 4.58, 21.802], [4.915, 9.494, 16.377], [1.839, 5.811, 12.724], [6.697, 4.59, 13.389], [5.447, 7.346, 17.433], [5.844, 4.482, 16.762], [7.896, 0.574, 19.807], [1.221, 4.527, 17.912], [4.084, 7.626, 13.314], [4.457, 2.11, 11.946], [10.347, 5.927, 14.07], [0.191, 6.196, 16.175], [8.649, 4.863, 14.198], [7.288, 2.956, 20.142], [0.255, 8.56, 20.202], [3.408, 3.871, 13.206], [2.071, 7.843, 19.15], [1.684, 0.412, 11.748], [6.056, 0.799, 13.332], [3.443, 0.94, 16.198], [8.446, 0.004, 14.264]]}, "structure_after_r2SCAN": {"cell_angstrom": [10.5, 10.5, 29.0], "elements": "O O O O Si O O Si O Si O Si O O O O O Si Si O O Si Si Si O Si O O O Si O O O Si Si O O O Si O Si O O Si O Si O O Si O O O O O Si O O O O O O Si O Si Si O O O Si O O Si O O Hf O O O O O Hf O Hf Hf O O O Hf Hf O Hf Hf O O Hf Hf O O O O O O O O O Hf O O Hf Hf O O O O O O O Hf O O O Hf Hf Hf O Hf Hf O O O Hf O O O Hf O O O Hf O Hf O Hf O Pr O Pr O O O Pr Dy O Dy O O O O Dy Dy O Pr O O", "tags": "11101010110011101010101001111111010100000111000000000001100111001111000111221212221211212222211111112212122121221211212111211122221221122111212211111111111111111111", "positions_angstrom": [[4.31, 5.161, 11.583], [7.684, 8.136, 9.742], [9.758, 1.784, 11.982], [5.884, 2.443, 5.459], [0.821, 1.826, 11.541], [0.564, 1.267, 5.374], [8.124, 2.373, 17.163], [8.22, 1.629, 8.259], [8.896, 5.981, 9.217], [4.6, 4.943, 10.024], [4.979, 0.571, 7.224], [3.121, 4.092, 7.641], [7.402, 8.702, 12.338], [0.796, 9.285, 9.741], [1.599, 8.168, 11.948], [8.508, 2.124, 5.219], [7.408, 6.243, 11.466], [9.2, 8.319, 5.836], [1.69, 8.146, 8.964], [8.0, 7.351, 5.23], [5.581, 0.822, 9.882], [5.835, 0.018, 8.477], [6.847, 7.802, 11.112], [1.862, 1.843, 8.736], [3.276, 1.653, 5.59], [4.643, 7.698, 9.034], [8.364, 1.98, 9.794], [3.272, 4.829, 9.079], [8.915, 4.138, 11.158], [1.14, 6.666, 11.365], [7.226, 2.446, 12.182], [1.259, 6.729, 9.748], [7.012, 6.582, 7.507], [8.802, 5.675, 10.781], [3.934, 6.487, 6.128], [3.203, 8.316, 9.53], [9.583, 1.3, 7.456], [5.411, 6.386, 5.434], [4.66, 1.943, 6.408], [0.157, 7.94, 5.187], [6.974, 6.236, 5.906], [9.817, 9.401, 11.965], [3.256, 1.832, 9.524], [8.53, 2.544, 11.283], [1.915, 0.639, 7.644], [9.534, 1.0, 5.852], [1.792, 3.168, 7.773], [2.84, 7.321, 5.269], [8.152, 7.243, 8.467], [7.395, 0.229, 8.071], [2.162, 9.77, 5.383], [4.149, 7.168, 7.57], [7.429, 4.682, 5.587], [3.195, 5.057, 6.354], [1.643, 8.293, 5.766], [1.514, 2.994, 12.336], [5.367, 6.253, 9.466], [9.048, 9.944, 5.585], [7.467, 2.858, 7.501], [5.271, 8.023, 11.098], [5.379, 3.505, 9.926], [8.749, 9.132, 13.143], [4.41, 3.12, 7.498], [1.981, 0.748, 5.999], [4.63, 2.089, 10.311], [0.749, 1.909, 9.894], [5.567, 8.958, 8.612], [10.011, 6.425, 11.623], [7.337, 3.072, 5.893], [9.196, 7.953, 7.439], [1.437, 8.235, 7.363], [0.794, 9.491, 11.355], [8.926, 4.384, 18.35], [10.213, 0.622, 18.522], [1.998, 0.63, 22.888], [0.246, 7.029, 23.312], [4.713, 5.765, 14.038], [2.002, 9.877, 21.303], [3.22, 7.583, 15.128], [5.499, 9.884, 21.3], [8.997, 0.632, 22.886], [5.499, 7.358, 21.501], [8.931, 6.116, 19.423], [5.498, 0.634, 22.884], [3.021, 4.018, 15.51], [3.822, 7.964, 19.677], [5.498, 2.108, 21.494], [5.644, 0.996, 19.333], [7.25, 8.471, 21.784], [7.249, 4.589, 23.257], [5.498, 5.884, 22.889], [0.25, 3.217, 21.786], [3.75, 4.588, 23.26], [0.335, 2.858, 19.71], [6.831, 4.007, 17.916], [4.448, 2.57, 15.993], [5.08, 2.843, 14.146], [2.663, 6.021, 17.557], [8.996, 7.476, 17.921], [6.163, 0.853, 15.502], [0.249, 4.587, 23.257], [8.999, 7.352, 21.491], [2.282, 10.139, 18.327], [7.252, 7.031, 23.311], [6.772, 5.826, 18.848], [7.249, 3.221, 21.783], [1.999, 7.35, 21.498], [8.517, 9.64, 16.81], [3.747, 8.469, 21.788], [8.996, 2.207, 19.052], [7.249, 9.839, 23.259], [0.247, 9.836, 23.254], [5.419, 2.308, 17.81], [1.999, 2.1, 21.496], [-0.233, 1.118, 15.63], [7.406, 8.3, 19.723], [3.746, 7.03, 23.316], [8.288, 0.82, 15.844], [9.0, 2.103, 21.496], [4.829, 9.272, 13.725], [3.757, 1.711, 19.809], [9.791, 7.944, 16.177], [3.748, 3.22, 21.785], [3.991, 5.952, 16.018], [9.313, 7.936, 14.131], [1.888, 1.222, 19.466], [1.998, 5.88, 22.889], [5.498, 4.636, 21.302], [3.748, 1.78, 23.312], [3.75, 9.838, 23.261], [1.36, 0.512, 16.624], [7.248, 1.781, 23.309], [8.996, 9.88, 21.301], [0.374, 6.031, 19.209], [5.619, 7.713, 18.904], [9.0, 4.63, 21.3], [0.248, 1.778, 23.315], [0.87, 8.929, 16.61], [8.951, 9.486, 18.935], [1.838, 2.197, 17.691], [8.998, 5.883, 22.883], [5.465, 9.771, 18.34], [0.25, 8.466, 21.783], [2.001, 4.629, 21.304], [4.569, 9.431, 16.003], [1.811, 5.763, 12.507], [6.542, 4.517, 13.254], [5.206, 7.322, 17.011], [5.536, 4.451, 16.431], [7.702, 0.584, 19.336], [0.982, 4.48, 17.621], [3.853, 7.508, 13.011], [4.308, 2.081, 11.871], [10.249, 5.649, 13.889], [0.064, 6.117, 15.927], [8.508, 4.702, 14.166], [7.106, 2.981, 19.681], [0.079, 8.634, 19.725], [3.292, 3.873, 13.09], [1.865, 7.805, 18.717], [1.487, 0.349, 11.844], [5.853, 0.71, 13.144], [3.179, 0.881, 15.743], [8.253, -0.068, 13.949]]}, "notes_on_the_results": {"known_limit": "Where our DFT code holds a lanthanide's 4f shell in the core, it uses pslibrary's PAW files with an added f projector. That projector was set by agreement with VASP, so a repeat in VASP isn't wholly independent. "}, "run_times": ["melt and quench of 2 cells with the learned potential PET-MAD, 64 runs (164 atoms): 3,172 to 6,674 s each on 4 vCPUs (AMD EPYC, Intel Xeon).", "r²SCAN relaxation in our DFT code, 128 runs (164 atoms): 151 to 1,107 s each on 16 vCPUs (AMD EPYC, Intel Xeon).", "HSE06 single point in our DFT code, 4 runs (164 atoms): 592 to 872 s each on 16 vCPUs (AMD EPYC, Intel Xeon)."]}